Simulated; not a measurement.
{"formula": "Ta3S2", "space_group": "I4/mmm", "property": "electric field gradients and quadrupole couplings", "method": {"name": "r²SCAN+rVV10", "program": "dft", "known_error": "In our tests on 74 crystals, 83 quadrupole couplings of various elements lay typically 10% from the measured ones, and within 25% four times in five, though small ones can be far off."}, "notes": ["The gradients are for atoms at rest. Vzz is the tensor's principal value of largest size. A coupling is the size of eQVzz/h, for the isotope's tabulated quadrupole moment Q (Stone, IAEA, INDC(NDS)-0833, 2021). A site's number counts its element's sites in the structure's order.", "Spin–orbit coupling is left out, which can move the gradients at and beside Ta. In our tests it moved some heavy elements' by next to nothing, and Bi's in Bi₂Se₃ by over half."], "caution": "Some of these results are doubtful; see the notes after them.", "structure": {"cell": {"a": 3.309, "c": 15.81}, "sites": [["Ta", "2a", 0, 0, 0], ["Ta", "4e", 0, 0, 0.3977], ["S", "4e", 0, 0, 0.1677]], "relaxed_in": "r²SCAN+rVV10", "starting_structure": "a guess, made by putting other elements into a known structure and scaling its cell"}, "values": {"sites": {"Ta1": {"Vzz_1e21_V_per_m2": 24.6, "asymmetry": 0.0, "isotope": "181Ta", "quadrupole_coupling_size_MHz": 1887, "highest_NQR_line_MHz": 404}, "Ta2": {"Vzz_1e21_V_per_m2": 6.02, "asymmetry": 0.0, "isotope": "181Ta", "quadrupole_coupling_size_MHz": 461, "highest_NQR_line_MHz": 98.8}, "S": {"Vzz_1e21_V_per_m2": 2.62, "asymmetry": 0.0, "Vzz_axis": "along c (towards a neighbouring Ta)", "isotope": "33S", "quadrupole_coupling_size_MHz": 4.4, "highest_NQR_line_MHz": 2.2}}}, "ground_state": {"method": "r²SCAN+rVV10", "program": "dft", "energy_above_hull_meV_per_atom": 140, "magnetic_order": "none"}, "notes_on_the_results": {"notes": ["By Löwdin's projections, S's p orbital along the axis of Vzz holds 1.48 electrons, and the two across it 1.51 each on average. These counts move charge from anions to cations, so they compare only between sites with like neighbours, and to about 0.03 electron. In our tests an imbalance of under 0.2 electron followed the gradient poorly.", "At Ta1 and Ta2, a coarser mesh of k-points may change the gradient by up to a quarter, or by 0.04 × 10²¹ V/m² where it is small.", "The remaining notes are on the crystal's structure and ground state.", "The crystal lies 140 meV per atom above another structure of this formula, a measured one (COD 4344349) in space group Aem2.", "Spin–orbit coupling takes the ground state's density of states at the Fermi level from 0.36 to 0.43 per eV per atom."]}, "run_times": {"this_property": ["r²SCAN+rVV10 single point with electric field gradients (5 atoms, 5,400 k-points): 10 s on 16 vCPUs (AMD EPYC).", "r²SCAN+rVV10 single point with electric field gradients (5 atoms, 2,304 k-points): 15 s on 4 vCPUs (AMD EPYC).", "r²SCAN+rVV10 single point (5 atoms, 1,125 k-points): 8 s on 4 vCPUs (AMD EPYC).", "Together these used 4.2 vCPU-minutes."]}}